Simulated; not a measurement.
{"formula": "BaSrMgSb2", "space_group": "Cmc2_1", "property": "relaxed structure and formation energy", "method": {"name": "r²SCAN+rVV10", "program": "dft", "known_error": "On compounds with a large volume per atom in our tests, it missed measured formation enthalpies by 0.06 eV per atom and volumes by 1.7% on average. Its competing phases and elements may have used one too. Put on one zero, their energies agreed within 0.13 meV per atom in nine of ten, but about one magnetic run in fifty ended in another state."}, "notes": ["A learned potential took the relaxation's first steps, and DFT finished it. No distortion of lower symmetry was looked for, except any that an order of spins or orbitals brings, so the crystal may be unstable against one.", "The values with spin–orbit coupling rest on a further run, with no atom moved. All the others leave it out.", "The hull is built from a list of measured and predicted phases of these elements, in the same method. Most of those were relaxed by a learned potential and then loosely by DFT, which in a few left the potential's cell as it was.", "A label such as Sb1 counts that element's sites, in the structure's order.", "Our list of phases has no other structure of this formula, so none was compared.", "Without spin–orbit coupling, a narrow gap in r²SCAN+rVV10 of a compound of Sb, Te, Hg or Tl can be too wide as well as too narrow.", "With spin–orbit coupling a gap in r²SCAN+rVV10 is usually too narrow, so it needn't be nearer the real one than the gap without."], "structure": {"cell": {"a": 4.859, "b": 18.619, "c": 7.819}, "sites": [["Ba", "4a", 0, 0.2013, 0], ["Sr", "4a", 0, 0.0248, 0.3027], ["Mg", "4a", 0, 0.4072, 0.1441], ["Sb", "4a", 0, 0.1652, 0.5544], ["Sb", "4a", 0, 0.4401, 0.5157]], "relaxed_in": "r²SCAN+rVV10", "before_relaxation": {"source": "a calculated one, made by putting other elements into a structure from the Materials Project or the Crystallography Open Database and relaxing it with the learned potential PET-OMat", "space_group": "Cmc2_1", "cell": {"a": 4.915, "b": 18.64, "c": 7.956}, "sites": [["Ba", "4a", 0, 0.2024, 0], ["Sr", "4a", 0, 0.0251, 0.3118], ["Mg", "4a", 0, 0.4089, 0.1535], ["Sb", "4a", 0, 0.1651, 0.5654], ["Sb", "4a", 0, 0.439, 0.5248]]}}, "values": {"formation_energy_eV_per_atom": -1.168, "energy_above_hull_meV_per_atom": 0, "cohesive_energy_eV_per_atom": 3.48, "band_gap_eV": 0.83, "gap_is_direct": false, "least_direct_gap_eV": 1.05, "density_g_per_cm3": 4.63, "volume_Å3_per_atom": 35.37, "magnetic_order": "none", "formation_energy_with_spin_orbit_eV_per_atom": -1.169, "band_gap_with_spin_orbit_eV": 0.7, "least_direct_gap_with_spin_orbit_eV": 0.99, "dimensions_of_bonding": 3, "is_polar": true, "nearest_neighbours_Å": {"Mg–Sb": 2.87, "Sr–Sb": 3.27, "Ba–Sb": 3.5}, "neighbours": {"Ba": "6 Sb (5 at 3.50 to 3.58 and 1 at 4.39 Å), 3 Mg (1 at 4.00 and 2 at 4.21 Å) and 1 Sr at 4.05 Å", "Sr": "5 Sb (1 at 3.27, 2 at 3.34 and 2 at 3.37 Å), 4 Mg (2 at 3.50 and 2 at 3.82 Å), 2 Sr at 4.02 Å and 1 Ba at 4.05 Å [1 more Sb at 4.04 Å]", "Mg": "4 Sb (2 at 2.87, 1 at 2.97 and 1 at 3.02 Å), 4 Sr (2 at 3.50 and 2 at 3.82 Å) and 1 Ba at 4.00 Å", "Sb1": "2 Mg at 2.87 Å (116° apart), 1 Sr at 3.27 Å and 4 Ba (2 at 3.50, 1 at 3.55 and 1 at 4.39 Å) [1 more Sr at 4.04 Å]", "Sb2": "2 Mg at 2.97 and 3.02 Å (121° apart), 4 Sr (2 at 3.34 and 2 at 3.37 Å) and 2 Ba at 3.58 Å"}, "lowest_mixture_of_other_formulas": [{"formula": "Ba2MgSb2", "space_group": "Ibam", "share_of_atoms": 0.5, "formation_energy_eV_per_atom": -1.164, "structure_is_by_analogy": true}, {"formula": "Sr2MgSb2", "space_group": "Cmc2_1", "share_of_atoms": 0.5, "formation_energy_eV_per_atom": -1.123, "structure_is_from": "OQMD"}], "energy_above_that_mixture_meV_per_atom": -25}, "notes_on_the_results": {"notes": ["The formation energy is relative to bcc Ba, fcc Sr (ferromagnetic in r²SCAN+rVV10, unlike the real metal; the moments lower it by about 8 meV per atom), hcp Mg and rhombohedral Sb.", "The relaxed crystal is itself among the listed phases, one from OQMD.", "No moments survive from a start with parallel spins.", "The band gap is indirect, from Γ to the zone-boundary point k = (0, 1, 0). The least direct gap lies at the zone-boundary point k = (0, 1, 0). Here k is in the reciprocal axes of the conventional cell."]}, "run_times": {"relaxation_and_ground_state": ["The learned potential PET-MAD, first guess at the structure, which DFT may not use (10 atoms): 14 s on 4 vCPUs (AMD EPYC).", "r²SCAN+rVV10 single point, 2 runs (10 atoms): 14 s (40 k-points) and 27 s (36 k-points, spin-polarised) on 4 vCPUs (AMD EPYC).", "r²SCAN+rVV10 relaxation, 2 runs (10 atoms): 14 s (48 k-points, 6 steps) and 15 s (144 k-points, 2 steps) on 16 vCPUs (AMD EPYC).", "r²SCAN+rVV10 single point with band energies (10 atoms, 80 k-points, bands at 102 k-points): 17 s on 16 vCPUs (AMD EPYC).", "r²SCAN+rVV10 single point with band energies (10 atoms, 80 k-points, bands at 23 k-points): 32 s on 4 vCPUs (AMD EPYC).", "r²SCAN+rVV10+SOC single point with band energies, 2 runs (10 atoms, 40 k-points): 22 s (bands at 12 k-points) and 28 s (with a search for the band edges over many further k-points) on 16 vCPUs (AMD EPYC).", "Together these used 31 vCPU-minutes."]}}